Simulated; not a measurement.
{"formula": "HfCoAs2", "space_group": "P4/nmm", "property": "optical response and colour of a metal", "method": {"name": "r²SCAN", "program": "dft", "known_error": "In our tests on 21 metals, its reflectance near 633 nm missed the measured one by 4 percentage points in the median, but by 19 to 28 in copper, TiN and AuAl₂, and in an earlier test by 38 in VN."}, "notes": ["The spectrum is that of independent particles, without local fields or spin–orbit coupling. The free electrons' damping isn't calculated, but taken as 0.1 eV. The transitions between bands are smeared by 0.1 eV, and their lifetimes, which would smooth peaks and dips, are left out.", "A reflectance is a flat surface's at normal incidence, and the colour is that of its mirror reflection in daylight. They and ε are means over polarisations. The film is free-standing and has that mean ε, and the sunlight is AM1.5G. The sphere is far smaller than the wavelength, and a value for a range is a mean over photon energy.", "These are the figures of the magnetic order that is given, and can change much with that order. The plasma energy and colour can be far off if the moments are false.", "The lowest plasmon is taken as the first energy at which ε₁ rises through zero with an ε₂ under 2, or under 5 if that zero is sharp. The strongest peak of energy loss can lie far higher. Over 8 eV ε₁ often grazes zero, so the plasmon can be many eV wide, and another zero could have counted. Its energy hasn't been tested against measurement.", "The remaining notes are on the crystal's structure and ground state.", "r²SCAN puts the magnetic metals Cr, Fe and Co too low in energy beside many of their compounds, so one that has been made can seem unstable, most of all where that element is among its competing phases.", "r²SCAN can give a metal moments that are too large, or that the real one lacks, and can choose the wrong order."], "caution": "The crystal's structure or ground state is in some doubt; see the notes after the results.", "structure": {"origin_choice": 2, "cell": {"a": 3.841, "c": 8.647}, "sites": [["Hf", "2c", 0.25, 0.25, 0.2552], ["Co", "2a", 0.75, 0.25, 0], ["As", "2b", 0.75, 0.25, 0.5], ["As", "2c", 0.25, 0.25, 0.8452]], "relaxed_in": "r²SCAN", "starting_structure": "a calculated one from the Alexandria database"}, "values": {"unscreened_plasma_energy_of_free_electrons_eV": 4.98, "least_unscreened_plasma_energy_over_polarisations_eV": 3.53, "polarisation_of_plasmon_and_onset": "across c", "lowest_plasmon_eV": 20.31, "interband_onset_eV": null, "reflectance_percent": {"450 nm": 54, "550 nm": 55, "633 nm": 59, "650 nm": 60}, "permittivity_at_633_nm": {"ε1": -3.9, "ε2": 21}, "interband_ε2": {"0.5 eV": 83, "0.75 eV": 51, "1 eV": 35, "1.25 eV": 32, "1.5 eV": 29, "2 eV": 20, "3 eV": 15, "5 eV": 9.2}, "plasmonic_quality_−ε1/ε2_at_633_nm": 0.18, "colour_CIELAB": {"L*": 80, "a*": 1, "b*": 2, "C*": 3}, "sunlight_absorbed_by_an_opaque_piece_percent": 38, "daylight_through_a_10_nm_film_percent": 22, "width_of_hyperbolic_range_eV": 0.0, "absorption_of_a_small_sphere_in_water_um2_per_um3": {"400 to 700 nm": 14, "700 to 1350 nm": 4.3}, "mean_interband_ε2_from_800_to_2500_nm": 43}, "ground_state": {"method": "r²SCAN", "program": "dft", "energy_above_hull_meV_per_atom": 89, "magnetic_order": "ferromagnetic", "kind_of_order_is_decided_in_this_method": false}, "notes_on_the_results": {"notes": ["The free electrons' plasma energy is 4.98 eV (5.6 across c and 3.5 along c). The plasmon is given for light polarised across c, where the crystal conducts best. That polarisation's ε₁ first rises through zero at 5.04 eV, but with an ε₂ of 7.5 that is too damped to count as a plasmon. The lowest zero that is sharp, or has little loss, is the plasmon at 20.31 eV.", "For light polarised across c, the ε₂ of the transitions between bands is already over 1 at 0.3 eV, the lowest energy that is looked at, so no onset is given. A clear window, in which it stays under 1 just above the plasmon, is looked for only where the plasmon lies under 5 eV.", "At 633 nm, by axis, ε is −7.9 + 21i across c and 4.2 + 22i along c. Depending on the polarisation, it reflects 63% across c and 52% along c, a contrast of 10 points by the unrounded values.", "The absorption of a small sphere of it in water has no strong, clear peak between 0.5 and 5 eV, but rises to 53 μm² per μm³ by 5 eV. The sphere's plasmon needs ε₁ near −3.5 and a small ε₂.", "From 1.05 eV to 4.97 eV, ε₁ is negative for one polarisation and positive for another, and that is the widest of several such stretches. But to count as hyperbolic it has to be larger in size than ε₂ in both, and no such range is 0.05 eV wide. Within that stretch it comes nearest at 1.36 eV, where ε is −13 + 35i across c and 7.7 + 26i along c.", "The remaining notes are on the crystal's structure and ground state.", "The magnetic order is undecided, since the lowest states are too close to rank with confidence."]}, "run_times": {"this_property": ["r²SCAN single point with independent-particle optics (8 atoms, 648 k-points, 324-point k-mesh for the optics, 135 bands, k·p interpolation between the k-points, spin-polarised): 2.9 min on 4 vCPUs (AMD EPYC)."]}}